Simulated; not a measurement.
{"formula": "K4CaUSi4O14", "space_group": "P-4n2", "property": "elastic stiffness", "method": {"name": "r²SCAN, from the stresses under small strains with the atoms relaxed, at 0 K", "program": "dft", "known_error": "In our tests of r²SCAN on semiconductors and insulators without moments, the bulk modulus was typically 6% from the measured one (167 crystals), and the shear modulus 4%, mostly too high (57)."}, "notes": ["The values leave out spin–orbit coupling.", "The remaining notes are on the crystal's structure and ground state.", "Where empty 5f levels set the gap, that in r²SCAN can be far narrower than a hybrid functional's, and we haven't tested it against measurement.", "With spin–orbit coupling a gap in r²SCAN is usually too narrow, so it needn't be nearer the real one than the gap without."], "caution": "Some of these results are doubtful; see the notes after them.", "structure": {"cell": {"a": 9.398, "c": 8.333}, "sites": [["K", "4f", 0.1559, 0.3441, 0.25], ["K", "4g", 0.2887, 0.7887, 0.25], ["Ca", "2a", 0, 0, 0], ["U", "2b", 0, 0, 0.5], ["Si", "8i", 0.117, 0.6189, 0.5531], ["O", "4e", 0, 0, 0.2786], ["O", "4f", 0.3854, 0.1146, 0.25], ["O", "4h", 0, 0.5, 0.0086], ["O", "8i", 0.0523, 0.77, 0.4932], ["O", "8i", 0.0867, 0.7692, 0.018]], "relaxed_in": "r²SCAN", "starting_structure": "a calculated one from the Materials Project"}, "values": {"bulk_modulus_GPa": null, "shear_modulus_GPa": null, "young_modulus_GPa": null, "poisson_ratio": null, "elastically_stable": null, "elastic_constants_GPa": null, "density_g_per_cm3": 3.48}, "ground_state": {"method": "r²SCAN", "program": "dft", "energy_above_hull_meV_per_atom": 0, "magnetic_order": "none"}, "notes_on_the_results": {"notes": ["A strain of about 1% moves atoms by up to 0.46 Å, and that cell ends about 4 meV per atom below the relaxed crystal. So the crystal is unstable, or only a small barrier keeps it from a lower structure, and there are no reliable elastic constants. Atoms of the site K1, counting that element's sites in the structure's order, move furthest, one of them roughly along [110], under the strain ε₁ = −1%, ε₄ = +1.5% (x along a and y in the plane of a and b).", "A linear fit to the stresses all the same gives, in GPa, C₁₁ = 127, C₁₂ = 48.2, C₁₃ = 22.6, C₃₃ = 121, C₄₄ = 12.1, C₆₆ = 47.5 (atoms relaxed under strains of about 1%, x along a and y in the plane of a and b). Hill's mean of those gives a bulk modulus of 62.0 GPa and a shear modulus of 27.4 GPa. These numbers may be far off, and don't count as results.", "That fit includes the lower structure's stress, so its numbers aren't this crystal's.", "The remaining notes are on the crystal's structure and ground state.", "The ground state's band edges weren't searched for again with spin–orbit coupling, so its gap with that may be too wide."]}, "run_times": {"this_property": ["r²SCAN relaxation in a fixed cell for the elastic constants, 4 runs (48 atoms, 36 k-points): from 91 s to 2.3 min (both of those: 9 steps) on 16 vCPUs, summing to 7.5 min."]}}